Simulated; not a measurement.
{"formula": "Ti2Se3", "space_group": "C2/c", "property": "magnetic ground state among collinear orders", "method": {"name": "r²SCAN", "program": "dft", "known_error": "On metals with no moment on V to Ni or in an f shell in our tests, it told rightly whether a magnet has a net moment or is an antiferromagnet in 4 of 7, gave moments to 7 of 18 that have no magnetic order, and made weak magnets' moments several times too large. Its competing phases and elements may have used any of our builds. Put on one zero, their energies agreed within 0.13 meV per atom in nine of ten, but about one magnetic run in fifty ended in another state."}, "notes": ["The moments are spins alone, and a site's is that within a sphere whose radius is about 0.4 of its atom's shortest bond.", "A label such as Ti1 counts that element's sites, in the structure's order.", "Without a U, r²SCAN can turn an insulating sulfide or selenide with moments into a metal, as r²SCAN did GaV₄S₈ in our tests, though most such metals had no gap in HSE06 either.", "r²SCAN can give a metal moments that are too large, or that the real one lacks, and can choose the wrong order."], "caution": "Some of these results are doubtful; see the notes after them.", "values": {"magnetic_order": "antiferromagnetic", "kind_of_order_is_decided_in_this_method": true, "net_moment_μB_per_formula_unit": 0.0, "site_moments_μB": {"Ti1": [0.52, -0.52], "Ti2": [0.7, -0.7]}, "list_of_orders": [{"order": "the ground state's order (spins opposed in none of the Ti1–Ti2 pairs at 3.54 Å, none of the Ti2–Ti2 pairs at 3.54 Å, all of the Ti1–Ti1 pairs at 3.64 Å, all at 5.12 Å, all of the Ti1–Ti2 pairs at 5.13 Å and all of the Ti2–Ti2 pairs at 5.24 Å)", "energy_meV_per_magnetic_atom": -11.3}, {"order": "spins opposed in none of the Ti1–Ti2 pairs at 3.54 Å, none of the Ti2–Ti2 pairs at 3.54 Å, half of the Ti1–Ti1 pairs at 3.64 Å, half at 5.12 Å, half of the Ti1–Ti2 pairs at 5.13 Å and half of the Ti2–Ti2 pairs at 5.24 Å", "energy_meV_per_magnetic_atom": -2.8}, {"order": "spins opposed in none of the Ti1–Ti2 pairs at 3.54 Å, half of the Ti2–Ti2 pairs at 3.54 Å, all of the Ti1–Ti1 pairs at 3.64 Å, none at 5.12 Å, all of the Ti1–Ti2 pairs at 5.13 Å and none of the Ti2–Ti2 pairs at 5.24 Å (0.5 μB on Ti)", "energy_meV_per_magnetic_atom": -2.3}, {"order": "spins opposed in all of the Ti1–Ti2 pairs at 3.54 Å, none of the Ti2–Ti2 pairs at 3.54 Å, none of the Ti1–Ti1 pairs at 3.64 Å, none at 5.12 Å, all of the Ti1–Ti2 pairs at 5.13 Å and none of the Ti2–Ti2 pairs at 5.24 Å (0.3 to 0.5 μB on Ti)", "energy_meV_per_magnetic_atom": 0}]}, "structure": {"cell": {"a": 6.369, "b": 10.889, "c": 6.245, "beta": 108.45}, "sites": [["Ti", "4e", 0, 0.2399, 0.25], ["Ti", "4e", 0, 0.928, 0.25], ["Se", "4c", 0.25, 0.25, 0], ["Se", "8f", 0.2412, 0.4178, 0.4987]], "relaxed_in": "r²SCAN", "starting_structure": "a calculated one from the Alexandria database"}, "ground_state": {"method": "r²SCAN", "program": "dft", "energy_above_hull_meV_per_atom": 85}, "notes_on_the_results": {"notes": ["By their coarse meshes of k-points, the list's energies can be several meV off.", "The crystal lies 85 meV per atom above another structure of this formula, one from OQMD in space group P2_1/m.", "Spins are parallel out to 3.62 Å, and opposed in all of the Ti1–Ti1 pairs at 3.69 Å and in all of the Ti1–Ti2 pairs at 3.79 Å. The spins form alternating (100) layers, 3.0 Å apart. The pairs that Se bridges at over 140° are Ti–Se–Ti at 5.12 to 5.35 Å (174 to 180°), all opposed.", "This is the lowest state found from 23 collinear starts. The list's distances and energies, per Ti, are from rougher runs with fewer k-points, on the structure relaxed from parallel spins. With the two compared states relaxed and with the full k-points, this state lies 20 meV per Ti below the state that parallel spins led to. Some spins of a parallel start turned over by themselves, so there is no relaxed parallel state to compare with. The list leaves out further states, from +0.1 up."]}}